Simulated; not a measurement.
{"series": "abstraction by a radical, as the site's atoms change (reaction: SiH₃(g) + Cl* → SiH₃Cl(g); crystal: Si; face: (001)-2×1; cover of the other sites: Cl)", "what_changes": "the site's atoms", "about": "These values are gathered from the members' own records, and the series may have further members that aren't given here. A pair of members is compared in the methods that have both. The methods disagree on it if two put it in opposite orders, each by more than any stated margin, and it's otherwise too close to tell if one is within that margin. Signs are counted likewise. A percentage is null where the mean size is within the margin. Agreement between methods doesn't show that they're right.", "quantities": [{"quantity": "the barrier from the lowest earlier minimum on the surface to the saddle, in eV", "methods_and_checks": ["Plane-wave PAW DFT on slabs in the DFT code, with no zero-point terms. A learned potential proposed the structures, r²SCAN+rVV10 converged them, and any other method is a single point on those. This sort of step missed our check against measurements. Against 3 measured activation energies for an H atom to take hydrogen from silicon or diamond, with zero-point terms added and the lowest of our mechanisms for each, r²SCAN+rVV10 was off by 0.15 eV on average (131% of their mean size), and too low in each. Most of that error is diamond's, as silicon has almost no barrier. RPBE has no dispersion term, so can put a state that dispersion binds, as it does a large adsorbed molecule, far too high. The methods' agreement is therefore also counted without it. A value “on a cluster” is a hybrid's on the slab, corrected to the named method on a cluster that is cut from it, and so isn't independent of that hybrid's."], "members": [{"member": "at a surface Ge atom next to Ge", "note": "Its own record lists a doubt.", "r²SCAN+rVV10": 0.0, "CCSD(T) on a cluster": 0.03, "HSE06-D3(BJ)": 0.0, "rev-vdW-DF2": -0.02, "RPBE": 0.0, "ωB97M-V on a cluster": 0.02}, {"member": "at a surface Ge atom next to Si", "note": "A path with no barrier was found."}, {"member": "at a surface Si atom", "note": "Its own record lists a doubt.", "r²SCAN+rVV10": 0.12, "CCSD(T) on a cluster": 0.29, "HSE06-D3(BJ)": 0.16, "rev-vdW-DF2": 0.03, "RPBE": 0.14, "ωB97M-V on a cluster": 0.25}], "agreement": {"margin": 0.03, "all methods but CCSD(T) on a cluster and RPBE and ωB97M-V on a cluster": {"on_each_member's_sign": {"agree": 0, "disagree": 0, "too_close_to_tell": 2}, "on_each_pair's_order": {"agree": 1, "disagree": 0}}, "all methods": {"on_each_member's_sign": {"agree": 0, "disagree": 0, "too_close_to_tell": 2}, "on_each_pair's_order": {"agree": 1, "disagree": 0}}, "HSE06-D3(BJ) against r²SCAN+rVV10": {"on_each_member's_sign": {"agree": 1, "disagree": 0, "too_close_to_tell": 1}, "on_each_pair's_order": {"agree": 1, "disagree": 0}, "mean_difference": 0.02, "mean_absolute_difference_as_percent_of_the_mean_size": 33.3, "mean_absolute_difference_in_changes_between_members_as_percent_of_their_mean_size": 33.3}, "rev-vdW-DF2 against r²SCAN+rVV10": {"on_each_member's_sign": {"agree": 0, "disagree": 0, "too_close_to_tell": 2}, "on_each_pair's_order": {"agree": 1, "disagree": 0}, "mean_difference": -0.055, "mean_absolute_difference_as_percent_of_the_mean_size": 91.7, "mean_absolute_difference_in_changes_between_members_as_percent_of_their_mean_size": 58.3}, "CCSD(T) on a cluster against r²SCAN+rVV10": {"on_each_member's_sign": {"agree": 1, "disagree": 0, "too_close_to_tell": 1}, "on_each_pair's_order": {"agree": 1, "disagree": 0}, "mean_difference": 0.1, "mean_absolute_difference_as_percent_of_the_mean_size": 166.7, "mean_absolute_difference_in_changes_between_members_as_percent_of_their_mean_size": 116.7}, "RPBE against r²SCAN+rVV10": {"on_each_member's_sign": {"agree": 1, "disagree": 0, "too_close_to_tell": 1}, "on_each_pair's_order": {"agree": 1, "disagree": 0}, "mean_difference": 0.01, "mean_absolute_difference_as_percent_of_the_mean_size": 16.7, "mean_absolute_difference_in_changes_between_members_as_percent_of_their_mean_size": 16.7}, "ωB97M-V on a cluster against r²SCAN+rVV10": {"on_each_member's_sign": {"agree": 1, "disagree": 0, "too_close_to_tell": 1}, "on_each_pair's_order": {"agree": 1, "disagree": 0}, "mean_difference": 0.075, "mean_absolute_difference_as_percent_of_the_mean_size": 125.0, "mean_absolute_difference_in_changes_between_members_as_percent_of_their_mean_size": 91.7}}}, {"quantity": "the largest rise on the whole way from the reactants to the products, any desorption included, in eV", "methods_and_checks": ["Plane-wave PAW DFT on slabs in the DFT code, with no zero-point terms. A learned potential proposed the structures, r²SCAN+rVV10 converged them, and any other method is a single point on those. This sort of step missed our check against measurements. Against 3 measured activation energies for an H atom to take hydrogen from silicon or diamond, with zero-point terms added and the lowest of our mechanisms for each, r²SCAN+rVV10 was off by 0.15 eV on average (131% of their mean size), and too low in each. Most of that error is diamond's, as silicon has almost no barrier. RPBE has no dispersion term, so can put a state that dispersion binds, as it does a large adsorbed molecule, far too high. The methods' agreement is therefore also counted without it. A value “on a cluster” is a hybrid's on the slab, corrected to the named method on a cluster that is cut from it, and so isn't independent of that hybrid's."], "members": [{"member": "at a surface Ge atom next to Ge", "note": "Its own record lists a doubt.", "r²SCAN+rVV10": 0.25, "CCSD(T) on a cluster": 0.3, "HSE06-D3(BJ)": 0.33, "rev-vdW-DF2": 0.26, "RPBE": 0.06, "ωB97M-V on a cluster": 0.31}, {"member": "at a surface Ge atom next to Si", "note": "No saddle was found.", "r²SCAN+rVV10": 0.25, "CCSD(T) on a cluster": 0.3, "HSE06-D3(BJ)": 0.34, "rev-vdW-DF2": 0.27, "RPBE": 0.0, "ωB97M-V on a cluster": 0.31}, {"member": "at a surface Si atom", "note": "Its own record lists a doubt.", "r²SCAN+rVV10": 0.25, "CCSD(T) on a cluster": 0.29, "HSE06-D3(BJ)": 0.33, "rev-vdW-DF2": 0.26, "RPBE": 0.2, "ωB97M-V on a cluster": 0.31}], "agreement": {"margin": 0.03, "all methods but CCSD(T) on a cluster and RPBE and ωB97M-V on a cluster": {"on_each_member's_sign": {"agree": 3, "disagree": 0}, "on_each_pair's_order": {"agree": 0, "disagree": 0, "too_close_to_tell": 3}}, "all methods": {"on_each_member's_sign": {"agree": 2, "disagree": 0, "too_close_to_tell": 1}, "on_each_pair's_order": {"agree": 0, "disagree": 0, "too_close_to_tell": 3}}, "HSE06-D3(BJ) against r²SCAN+rVV10": {"on_each_member's_sign": {"agree": 3, "disagree": 0}, "on_each_pair's_order": {"agree": 0, "disagree": 0, "too_close_to_tell": 3}, "mean_difference": 0.0833, "mean_absolute_difference_as_percent_of_the_mean_size": 33.3, "mean_absolute_difference_in_changes_between_members_as_percent_of_their_mean_size": null}, "rev-vdW-DF2 against r²SCAN+rVV10": {"on_each_member's_sign": {"agree": 3, "disagree": 0}, "on_each_pair's_order": {"agree": 0, "disagree": 0, "too_close_to_tell": 3}, "mean_difference": 0.0133, "mean_absolute_difference_as_percent_of_the_mean_size": 5.3, "mean_absolute_difference_in_changes_between_members_as_percent_of_their_mean_size": null}, "CCSD(T) on a cluster against r²SCAN+rVV10": {"on_each_member's_sign": {"agree": 3, "disagree": 0}, "on_each_pair's_order": {"agree": 0, "disagree": 0, "too_close_to_tell": 3}, "mean_difference": 0.0467, "mean_absolute_difference_as_percent_of_the_mean_size": 18.7, "mean_absolute_difference_in_changes_between_members_as_percent_of_their_mean_size": null}, "RPBE against r²SCAN+rVV10": {"on_each_member's_sign": {"agree": 2, "disagree": 0, "too_close_to_tell": 1}, "on_each_pair's_order": {"agree": 0, "disagree": 0, "too_close_to_tell": 3}, "mean_difference": -0.163, "mean_absolute_difference_as_percent_of_the_mean_size": 65.3, "mean_absolute_difference_in_changes_between_members_as_percent_of_their_mean_size": null}, "ωB97M-V on a cluster against r²SCAN+rVV10": {"on_each_member's_sign": {"agree": 3, "disagree": 0}, "on_each_pair's_order": {"agree": 0, "disagree": 0, "too_close_to_tell": 3}, "mean_difference": 0.06, "mean_absolute_difference_as_percent_of_the_mean_size": 24.0, "mean_absolute_difference_in_changes_between_members_as_percent_of_their_mean_size": null}}}, {"quantity": "the saddle's energy from the gas, in eV", "methods_and_checks": ["Plane-wave PAW DFT on slabs in the DFT code, with no zero-point terms. A learned potential proposed the structures, r²SCAN+rVV10 converged them, and any other method is a single point on those. This sort of step missed our check against measurements. Against 3 measured activation energies for an H atom to take hydrogen from silicon or diamond, with zero-point terms added and the lowest of our mechanisms for each, r²SCAN+rVV10 was off by 0.15 eV on average (131% of their mean size), and too low in each. Most of that error is diamond's, as silicon has almost no barrier. RPBE has no dispersion term, so can put a state that dispersion binds, as it does a large adsorbed molecule, far too high. The methods' agreement is therefore also counted without it. A value “on a cluster” is a hybrid's on the slab, corrected to the named method on a cluster that is cut from it, and so isn't independent of that hybrid's."], "members": [{"member": "at a surface Ge atom next to Ge", "note": "Its own record lists a doubt.", "r²SCAN+rVV10": -0.15, "CCSD(T) on a cluster": -0.11, "HSE06-D3(BJ)": -0.19, "rev-vdW-DF2": -0.22, "RPBE": 0.06, "ωB97M-V on a cluster": -0.12}, {"member": "at a surface Ge atom next to Si", "note": "A path with no barrier was found."}, {"member": "at a surface Si atom", "note": "Its own record lists a doubt.", "r²SCAN+rVV10": -0.01, "CCSD(T) on a cluster": 0.14, "HSE06-D3(BJ)": -0.02, "rev-vdW-DF2": -0.12, "RPBE": 0.2, "ωB97M-V on a cluster": 0.1}], "agreement": {"margin": 0.03, "all methods but CCSD(T) on a cluster and RPBE and ωB97M-V on a cluster": {"on_each_member's_sign": {"agree": 1, "disagree": 0, "too_close_to_tell": 1}, "on_each_pair's_order": {"agree": 1, "disagree": 0}}, "all methods": {"on_each_member's_sign": {"agree": 0, "disagree": 2}, "on_each_pair's_order": {"agree": 1, "disagree": 0}}, "HSE06-D3(BJ) against r²SCAN+rVV10": {"on_each_member's_sign": {"agree": 1, "disagree": 0, "too_close_to_tell": 1}, "on_each_pair's_order": {"agree": 1, "disagree": 0}, "mean_difference": -0.025, "mean_absolute_difference_as_percent_of_the_mean_size": 31.3, "mean_absolute_difference_in_changes_between_members_as_percent_of_their_mean_size": 21.4}, "rev-vdW-DF2 against r²SCAN+rVV10": {"on_each_member's_sign": {"agree": 1, "disagree": 0, "too_close_to_tell": 1}, "on_each_pair's_order": {"agree": 1, "disagree": 0}, "mean_difference": -0.09, "mean_absolute_difference_as_percent_of_the_mean_size": 112.5, "mean_absolute_difference_in_changes_between_members_as_percent_of_their_mean_size": 28.6}, "CCSD(T) on a cluster against r²SCAN+rVV10": {"on_each_member's_sign": {"agree": 1, "disagree": 0, "too_close_to_tell": 1}, "on_each_pair's_order": {"agree": 1, "disagree": 0}, "mean_difference": 0.095, "mean_absolute_difference_as_percent_of_the_mean_size": 118.8, "mean_absolute_difference_in_changes_between_members_as_percent_of_their_mean_size": 78.6}, "RPBE against r²SCAN+rVV10": {"on_each_member's_sign": {"agree": 0, "disagree": 1, "too_close_to_tell": 1}, "on_each_pair's_order": {"agree": 1, "disagree": 0}, "mean_difference": 0.21, "mean_absolute_difference_as_percent_of_the_mean_size": 262.5, "mean_absolute_difference_in_changes_between_members_as_percent_of_their_mean_size": 0.0}, "ωB97M-V on a cluster against r²SCAN+rVV10": {"on_each_member's_sign": {"agree": 1, "disagree": 0, "too_close_to_tell": 1}, "on_each_pair's_order": {"agree": 1, "disagree": 0}, "mean_difference": 0.07, "mean_absolute_difference_as_percent_of_the_mean_size": 87.5, "mean_absolute_difference_in_changes_between_members_as_percent_of_their_mean_size": 57.1}}}, {"quantity": "the adsorption energy, in eV", "methods_and_checks": ["Plane-wave PAW DFT on slabs in the DFT code, with no zero-point terms. A learned potential proposed the structures, r²SCAN+rVV10 converged them, and any other method is a single point on those. This sort of step missed our check against measurements. Against 3 measured activation energies for an H atom to take hydrogen from silicon or diamond, with zero-point terms added and the lowest of our mechanisms for each, r²SCAN+rVV10 was off by 0.15 eV on average (131% of their mean size), and too low in each. Most of that error is diamond's, as silicon has almost no barrier. RPBE has no dispersion term, so can put a state that dispersion binds, as it does a large adsorbed molecule, far too high. The methods' agreement is therefore also counted without it. A value “on a cluster” is a hybrid's on the slab, corrected to the named method on a cluster that is cut from it, and so isn't independent of that hybrid's."], "members": [{"member": "at a surface Ge atom next to Ge", "note": "Its own record lists a doubt.", "r²SCAN+rVV10": -0.15, "CCSD(T) on a cluster": -0.13, "HSE06-D3(BJ)": -0.19, "rev-vdW-DF2": -0.2, "RPBE": 0.06, "ωB97M-V on a cluster": -0.14}, {"member": "at a surface Si atom", "note": "Its own record lists a doubt.", "r²SCAN+rVV10": -0.13, "CCSD(T) on a cluster": -0.15, "HSE06-D3(BJ)": -0.18, "rev-vdW-DF2": -0.15, "RPBE": 0.06, "ωB97M-V on a cluster": -0.15}], "agreement": {"margin": 0.03, "all methods but CCSD(T) on a cluster and RPBE and ωB97M-V on a cluster": {"on_each_member's_sign": {"agree": 2, "disagree": 0}, "on_each_pair's_order": {"agree": 0, "disagree": 0, "too_close_to_tell": 1}}, "all methods": {"on_each_member's_sign": {"agree": 0, "disagree": 2}, "on_each_pair's_order": {"agree": 0, "disagree": 0, "too_close_to_tell": 1}}, "HSE06-D3(BJ) against r²SCAN+rVV10": {"on_each_member's_sign": {"agree": 2, "disagree": 0}, "on_each_pair's_order": {"agree": 0, "disagree": 0, "too_close_to_tell": 1}, "mean_difference": -0.045, "mean_absolute_difference_as_percent_of_the_mean_size": 32.1, "mean_absolute_difference_in_changes_between_members_as_percent_of_their_mean_size": null}, "rev-vdW-DF2 against r²SCAN+rVV10": {"on_each_member's_sign": {"agree": 2, "disagree": 0}, "on_each_pair's_order": {"agree": 0, "disagree": 0, "too_close_to_tell": 1}, "mean_difference": -0.035, "mean_absolute_difference_as_percent_of_the_mean_size": 25.0, "mean_absolute_difference_in_changes_between_members_as_percent_of_their_mean_size": null}, "CCSD(T) on a cluster against r²SCAN+rVV10": {"on_each_member's_sign": {"agree": 2, "disagree": 0}, "on_each_pair's_order": {"agree": 0, "disagree": 0, "too_close_to_tell": 1}, "mean_difference": 0.0, "mean_absolute_difference_as_percent_of_the_mean_size": 14.3, "mean_absolute_difference_in_changes_between_members_as_percent_of_their_mean_size": null}, "RPBE against r²SCAN+rVV10": {"on_each_member's_sign": {"agree": 0, "disagree": 2}, "on_each_pair's_order": {"agree": 0, "disagree": 0, "too_close_to_tell": 1}, "mean_difference": 0.2, "mean_absolute_difference_as_percent_of_the_mean_size": 142.9, "mean_absolute_difference_in_changes_between_members_as_percent_of_their_mean_size": null}, "ωB97M-V on a cluster against r²SCAN+rVV10": {"on_each_member's_sign": {"agree": 2, "disagree": 0}, "on_each_pair's_order": {"agree": 0, "disagree": 0, "too_close_to_tell": 1}, "mean_difference": -0.005, "mean_absolute_difference_as_percent_of_the_mean_size": 10.7, "mean_absolute_difference_in_changes_between_members_as_percent_of_their_mean_size": null}}}, {"quantity": "the reaction energy, in eV", "methods_and_checks": ["Plane-wave PAW DFT on slabs in the DFT code, with no zero-point terms. A learned potential proposed the structures, r²SCAN+rVV10 converged them, and any other method is a single point on those. This sort of step missed our check against measurements. Against 3 measured activation energies for an H atom to take hydrogen from silicon or diamond, with zero-point terms added and the lowest of our mechanisms for each, r²SCAN+rVV10 was off by 0.15 eV on average (131% of their mean size), and too low in each. Most of that error is diamond's, as silicon has almost no barrier. RPBE has no dispersion term, so can put a state that dispersion binds, as it does a large adsorbed molecule, far too high. The methods' agreement is therefore also counted without it. A value “on a cluster” is a hybrid's on the slab, corrected to the named method on a cluster that is cut from it, and so isn't independent of that hybrid's."], "members": [{"member": "at a surface Ge atom next to Ge", "note": "Its own record lists a doubt.", "r²SCAN+rVV10": -1.01, "CCSD(T) on a cluster": -1.08, "HSE06-D3(BJ)": -1.01, "rev-vdW-DF2": -1.05, "RPBE": -1.25, "ωB97M-V on a cluster": -1.15}, {"member": "at a surface Ge atom next to Si", "r²SCAN+rVV10": -1.01, "CCSD(T) on a cluster": -1.07, "HSE06-D3(BJ)": -1.0, "rev-vdW-DF2": -1.03, "RPBE": -1.23, "ωB97M-V on a cluster": -1.14}, {"member": "at a surface Si atom", "note": "Its own record lists a doubt.", "r²SCAN+rVV10": -0.49, "CCSD(T) on a cluster": -0.54, "HSE06-D3(BJ)": -0.5, "rev-vdW-DF2": -0.5, "RPBE": -0.71, "ωB97M-V on a cluster": -0.54}], "agreement": {"margin": 0.03, "all methods but CCSD(T) on a cluster and RPBE and ωB97M-V on a cluster": {"on_each_member's_sign": {"agree": 3, "disagree": 0}, "on_each_pair's_order": {"agree": 2, "disagree": 0, "too_close_to_tell": 1}}, "all methods": {"on_each_member's_sign": {"agree": 3, "disagree": 0}, "on_each_pair's_order": {"agree": 2, "disagree": 0, "too_close_to_tell": 1}}, "HSE06-D3(BJ) against r²SCAN+rVV10": {"on_each_member's_sign": {"agree": 3, "disagree": 0}, "on_each_pair's_order": {"agree": 2, "disagree": 0, "too_close_to_tell": 1}, "mean_difference": 0.0, "mean_absolute_difference_as_percent_of_the_mean_size": 0.8, "mean_absolute_difference_in_changes_between_members_as_percent_of_their_mean_size": 3.8}, "rev-vdW-DF2 against r²SCAN+rVV10": {"on_each_member's_sign": {"agree": 3, "disagree": 0}, "on_each_pair's_order": {"agree": 2, "disagree": 0, "too_close_to_tell": 1}, "mean_difference": -0.0233, "mean_absolute_difference_as_percent_of_the_mean_size": 2.8, "mean_absolute_difference_in_changes_between_members_as_percent_of_their_mean_size": 5.8}, "CCSD(T) on a cluster against r²SCAN+rVV10": {"on_each_member's_sign": {"agree": 3, "disagree": 0}, "on_each_pair's_order": {"agree": 2, "disagree": 0, "too_close_to_tell": 1}, "mean_difference": -0.06, "mean_absolute_difference_as_percent_of_the_mean_size": 7.2, "mean_absolute_difference_in_changes_between_members_as_percent_of_their_mean_size": 3.8}, "RPBE against r²SCAN+rVV10": {"on_each_member's_sign": {"agree": 3, "disagree": 0}, "on_each_pair's_order": {"agree": 2, "disagree": 0, "too_close_to_tell": 1}, "mean_difference": -0.227, "mean_absolute_difference_as_percent_of_the_mean_size": 27.1, "mean_absolute_difference_in_changes_between_members_as_percent_of_their_mean_size": 3.8}, "ωB97M-V on a cluster against r²SCAN+rVV10": {"on_each_member's_sign": {"agree": 3, "disagree": 0}, "on_each_pair's_order": {"agree": 2, "disagree": 0, "too_close_to_tell": 1}, "mean_difference": -0.107, "mean_absolute_difference_as_percent_of_the_mean_size": 12.7, "mean_absolute_difference_in_changes_between_members_as_percent_of_their_mean_size": 17.3}}}]}